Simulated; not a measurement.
{"title": "Zn(C₂H₅)₂(g) → ZnC₂H₅* + C₂H₅*, at an adatom and the nearest rest atom (bare In and bare In) on InN(0001)-2×2 with In adatoms", "sort": "dissociative adsorption", "process": "epitaxy on InN from the vapour, or its doping, pretreatment or contamination", "equation": "Zn(C₂H₅)₂(g) → ZnC₂H₅* + C₂H₅*", "surface": "InN(0001)-2×2 with In adatoms: the face that ends in In, with one adatom over a second-layer atom (the T4 site) and one rest atom in each 2×2 unit. It is clean. The site is an adatom and the nearest rest atom (In and In), which are bare. In the equation, * marks a group on the surface.", "molecules": ["diethylzinc"], "series": [{"series": "dissociative adsorption, as the reaction changes (crystal: InN; face: (0001)-2×2 with metal adatoms; cover of the other sites: none; at an adatom and the nearest rest atom (bare In and bare In))", "what_changes": "the reaction", "here": "Zn(C₂H₅)₂(g) → ZnC₂H₅* + C₂H₅*"}, {"series": "dissociative adsorption, as the crystal changes (reaction: Zn(C₂H₅)₂(g) → ZnC₂H₅* + C₂H₅*; face: (0001)-2×2 with metal adatoms; cover of the other sites: none; site: an adatom and the nearest rest atom)", "what_changes": "the crystal", "here": "InN, at an adatom and the nearest rest atom (bare In and bare In)"}, {"series": "dissociative adsorption, as the face changes (reaction: Zn(C₂H₅)₂(g) → ZnC₂H₅* + C₂H₅*; crystal: InN; cover of the other sites: none)", "what_changes": "the face", "here": "(0001)-2×2 with metal adatoms, at an adatom and the nearest rest atom (bare In and bare In)"}], "method": {"slab": "The slab has 8 atomic layers, and was built at the bulk's r²SCAN+rVV10 lattice constants. Its lowest two layers are held, as is the underside's ending of H on three dangling bonds in four and BF₃ on the fourth. The top's reconstruction and cover were chosen, and weren't tested against others. For this record DFT relaxed all but the 45 held atoms of the slab's 120 (In₅₁B₃N₄₈H₉F₉), in a periodic cell of 12.25 by 12.25 Å at 120° (1.30 nm²) that is 30 Å high.", "dft": "Plane-wave PAW DFT in our DFT code, with a cutoff of 570 eV (around which the plane waves fade out), a 2×2 mesh of k-points shifted from Γ by 0.5 and 0.5 of a step, Gaussian smearing of 0.02 eV and a dipole correction. Each gas is one molecule in a box, at the same cutoff. Structures were converged on r²SCAN+rVV10's own forces, to 0.03 eV/Å unless a doubt says otherwise, by our optimiser, in which a learned potential only chooses the next point. Each energy is then a single point with a search for lower electronic states, magnetic ones included. The values in HSE06-D3(BJ), rev-vdW-DF2 and RPBE are such single points on r²SCAN+rVV10's structures, and not those methods' own minima or saddles. RPBE has no dispersion term, so can put a state that dispersion binds, as it does a large adsorbed molecule, far too high.", "search": "Paths were searched with the potential PET-MAD (PET-MAD-S 1.6, learned from r²SCAN without spin), with D3(BJ) added. From 2 choices of reacting atoms it relaxed 336 poses with the bonds half made, tried to climb from 54 of them to saddles, and drove the bonds from 30 other starts, and found 16 paths, repeats included. The choices were of these sorts: ZnC₂H₅ goes to the In adatom and C₂H₅ to the In rest atom; ZnC₂H₅ goes to the In rest atom and C₂H₅ to the In adatom. 4 of the lowest paths were then tried in DFT. A path, or another reaction altogether, may exist.", "warnings": "The optimiser's points go through the program's interface for dynamics, which can warn of a trajectory's energy whenever the search jumps to an unrelated structure. A real change of electronic state at a given structure shows against its single point, and is then listed as a doubt."}, "known_errors": ["This sort of step missed our check against measurements. Against 3 measured activation energies of hydrides' and HCl's sticking on Si(001) and Ge(001), with zero-point terms added and the lowest of our mechanisms for each, r²SCAN+rVV10 was off by 0.33 eV on average (98% of their mean size), and too low in each. On the same structures the error was 0.26 eV (77%) in HSE06-D3(BJ), 0.21 eV (62%) in rev-vdW-DF2, 0.19 eV (57%) in RPBE. An apparent activation energy of sticking is only a rough measure of the saddle's energy from the gas.", "In 94 random steps of this kind, a second search with two to four times the tries found a path more than 0.1 eV lower, or one with no barrier, in 6, where barriers averaged 1.0 eV. Six slower ones hadn't ended, and neither search can find a mechanism that wasn't among its routes.", "On our structures, mostly of non-metals, VASP's single points repeated 133 of r²SCAN+rVV10's barriers to 0.008 eV on average (1% of their mean size), and 159 reaction energies to 0.012 eV (1%). A finer k-mesh moved such values by under 0.01 eV on average (under 1%), and by 0.17 eV at most.", "Energies are electronic ones, extrapolated to no smearing, with no zero-point, thermal or entropy terms and no spin–orbit coupling. They hold for this slab and coverage, and the slab's size wasn't varied for this case."], "doubts": ["Some of these results are doubtful; see the notes after them."], "reacting_bonds": {"where_the_product's_search_began": "ZnC₂H₅ goes to the In rest atom and C₂H₅ to the In adatom", "bonds_to_form": ["Zn121–In3", "C122–In119"], "bonds_to_break": ["Zn121–C122"]}, "outcome": "No path for this step was found, so the barrier is unknown. One search ended thus: “It reacted in another way first.” The product is the lowest that a separate search with the potential found, relaxed by DFT.", "values": [{"quantity": "barrier", "definition": "No path was found.", "eV": null}, {"quantity": "adsorption energy, with the surface already a radical", "definition": "The energy of the adsorbed complex less that of the reactants apart. In that state the surface already has unpaired spins, so the gas isn't merely adsorbed. Only places near the reacting sites were searched.", "eV": {"r²SCAN+rVV10": -1.16, "HSE06-D3(BJ)": -1.34, "rev-vdW-DF2": -0.87, "RPBE": 0.19}, "agreement": "The slab's 3 methods with dispersion agree on the sign, and span 0.47 eV, or 41% of r²SCAN+rVV10's value. RPBE, without dispersion, has the opposite sign to r²SCAN+rVV10."}, {"quantity": "reaction energy", "definition": "The energy of the surface after the step less that of the reactants apart. It's negative where the step releases energy.", "eV": {"r²SCAN+rVV10": -1.72, "HSE06-D3(BJ)": -1.87, "rev-vdW-DF2": -1.35, "RPBE": -0.69}, "agreement": "The slab's 3 methods with dispersion agree on the sign, and span 0.52 eV, or 30% of r²SCAN+rVV10's value. RPBE, without dispersion, has the same sign as r²SCAN+rVV10."}], "notes": ["In HSE06-D3(BJ) the total moment of the adsorbed complex doesn't fit the number of electrons, since levels are partly filled over the k-points. A state with a gap may lie lower in that method.", "In rev-vdW-DF2 the atoms' moments differ much from r²SCAN+rVV10's in the surface before the step.", "In RPBE the atoms' moments differ much from r²SCAN+rVV10's in the surface before the step."], "states": {"about": "All of these are r²SCAN+rVV10's, unless a key names another method. An atom's number is its place in the cell, and a bonded neighbour is any atom within about 1.3 times the sum of the covalent radii, which at a saddle can be a mere contact. Energies count from the surface before the step, with any arriving gas far away. Atoms' moments are Hirshfeld's. A slab's gap and edges are those of the whole thin slab at its k-points, surface states and underside included, so they aren't the material's own. Those points omit Γ, so they can overstate even the slab's gap, and serve only to compare states. Where a molecule has no bound empty level, its LUMO is a state of its box. The dipole is the whole cell's, and is positive where its positive end is on top.", "in_order": [{"state": "the surface before the step", "is": "a minimum", "bonded_neighbours_Å": {"In3": "N17 2.11, N15 2.11, N13 2.11", "In119": "In1 2.82, In4 2.84, In6 2.84"}, "bader_charges_e": {"In3": 1.45, "In119": 0.04}, "gap_eV": {"r²SCAN+rVV10": 0.1, "HSE06-D3(BJ)": 0.28}, "band_edges_from_the_vacuum_eV": {"r²SCAN+rVV10": {"highest_filled": -4.46, "lowest_empty": -4.36}, "HSE06-D3(BJ)": {"highest_filled": -4.49, "lowest_empty": -4.21}}, "dipole_e_Å": 1.6}, {"state": "the arriving gas", "is": "a molecule of ZnC₄H₁₀", "lengths_Å": {"Zn121–C122": 1.93}, "bonded_neighbours_Å": {"Zn121": "C122 1.93, C129 1.93", "C122": "H128 1.10, H127 1.10, C123 1.53, Zn121 1.93"}, "bader_charges_e": {"Zn121": 0.78, "C122": -0.31}, "homo_lumo_gap_eV": {"r²SCAN+rVV10": 5.11, "HSE06-D3(BJ)": 5.47}}, {"state": "the adsorbed complex", "is": "a minimum off the path, the lowest that was found with the gas whole, which may lie at another site", "energy_eV": -1.16, "lengths_Å": {"Zn121–C122": 1.99, "Zn121–In1": 3.1, "C122–In3": 2.79}, "bonded_neighbours_Å": {"In1": "N13 2.19, N23 2.21, N16 2.22, In119 2.88, Zn121 3.10", "In3": "N15 2.12, N13 2.12, N17 2.13", "Zn121": "C129 1.96, C122 1.99, In1 3.10", "C122": "H127 1.11, H128 1.11, C123 1.53, Zn121 1.99"}, "bader_charges_e": {"In1": 0.99, "In3": 1.51, "Zn121": 0.67, "C122": -0.34, "sum over the atoms from the gas": -0.27}, "moments_muB": {"cell": -1.0, "In120": -0.27, "In9": -0.24}, "gap_eV": {"r²SCAN+rVV10": 0.0, "HSE06-D3(BJ)": 0.0}, "dipole_e_Å": 1.71, "other_bonds_since_the_reactants": "In1–Zn121 formed"}, {"state": "the surface after the step", "is": "a minimum", "energy_eV": -1.72, "lengths_Å": {"Zn121–In3": 2.76, "C122–In119": 2.19, "Zn121–C122": 4.01}, "bonded_neighbours_Å": {"In3": "N17 2.20, N15 2.22, N13 2.22, Zn121 2.76, In119 3.13", "In119": "C122 2.19, In1 2.87, In6 2.92, In3 3.13, Zn121 2.94", "Zn121": "C129 2.01, In118 2.71, In3 2.76, In119 2.94, In11 3.00", "C122": "H127 1.09, H128 1.09, C123 1.52, In119 2.19"}, "bader_charges_e": {"In3": 1.09, "In119": 0.4, "Zn121": 0.23, "C122": -0.28, "sum over the atoms from the gas": -0.45}, "gap_eV": {"r²SCAN+rVV10": 0.13, "HSE06-D3(BJ)": 0.29}, "band_edges_from_the_vacuum_eV": {"r²SCAN+rVV10": {"highest_filled": -4.46, "lowest_empty": -4.33}, "HSE06-D3(BJ)": {"highest_filled": -4.54, "lowest_empty": -4.25}}, "dipole_e_Å": 1.57, "other_bonds_since_the_reactants": "In3–In119, In11–Zn121, In118–Zn121 and In119–Zn121 formed, and In4–In119 parted"}]}, "structures": {"about": "Positions in Å of the reacting groups and the atoms that hold them, with the vacuum along +z. The slab is periodic in its plane, so two bonded atoms may be printed a cell apart. The minima and saddles are r²SCAN+rVV10's.", "the surface before the step": "In1 4.09 0.00 17.43; In3 1.02 1.77 16.97; In4 7.15 1.78 17.42; In6 4.09 3.54 17.41; In11 1.02 -1.76 17.41; N13 2.06 -0.03 16.59; N15 -1.06 1.77 16.59; N17 2.06 3.57 16.60; In118 -1.02 -1.78 19.38; In119 5.10 1.76 19.38", "the surface after the step": "In1 4.03 0.03 17.46; In3 1.03 1.72 17.41; In4 7.10 1.77 16.89; In6 4.03 3.48 17.54; In11 1.03 -1.67 17.39; N13 2.07 -0.01 16.49; N15 -1.03 1.79 16.60; N17 2.03 3.51 16.59; In118 -1.10 -1.85 19.41; In119 3.20 1.67 19.67; Zn121 0.64 0.22 19.69; C122 3.45 2.17 21.79; C123 4.83 2.78 22.03; H124 4.98 3.69 21.45; H125 4.96 3.04 23.09; H126 5.63 2.08 21.77; H127 3.30 1.26 22.37; H128 2.65 2.87 22.04; C129 0.55 -0.01 21.69; C130 1.48 -1.11 22.18; H131 1.54 -1.14 23.27; H132 1.15 -2.10 21.85; H133 2.50 -0.99 21.80; H134 0.84 0.96 22.09; H135 -0.47 -0.19 22.03"}, "notes_on_the_results": {"doubts": ["In the adsorbed complex the surface's own atoms have moments of 0.9 μB in all, where they had almost none. So an electron has already passed, or a bond has opened, and any value that counts from that state isn't from the unreacted gas.", "One of the potential's lowest adsorbed complexes reacted as DFT relaxed it, by this step or another, so there may be a way with no barrier, or a deeper well before the saddle.", "In the adsorbed complex the total moment doesn't fit the number of electrons, since levels are partly filled. That is no true spin state of one reacting site.", "The program warned of the electronic state or energy of the adsorbed complex (uncompensated moments)."]}, "run_times": ["relaxations with the learned potential PET-MAD and D3(BJ) (120 atoms): 31 s on 8 vCPUs (AMD EPYC).", "search for the step's paths with the learned potential PET-MAD and D3(BJ), 2 runs (135 atoms): 2,325 to 7,812 s each on 16 vCPUs (AMD EPYC, Intel Xeon).", "r²SCAN+rVV10 relaxation in our DFT code, with the learned potential PET-MAD choosing the steps, 10 runs (120 to 135 atoms): 112 to 1,497 s each on 16 vCPUs (AMD EPYC, Intel Xeon).", "r²SCAN+rVV10 single point in our DFT code, with a search for lower electronic states, 10 runs (120 to 135 atoms): 548 to 3,025 s each on 16 vCPUs (AMD EPYC, AMD EPYC 9755, Intel Xeon, Intel Xeon Platinum 8124M).", "r²SCAN+rVV10 relaxation of a molecule in our DFT code, with the learned potential PET-MAD choosing the steps (15 atoms): 122 s on 8 vCPUs (Intel Xeon).", "r²SCAN+rVV10 single point of a molecule in our DFT code, with a search for lower electronic states (15 atoms): 101 s on 8 vCPUs (Intel Xeon).", "r²SCAN+rVV10 search for saddles and their ends in our DFT code, with the learned potential PET-MAD choosing the steps, 2 runs (135 atoms): 11,051 to 18,269 s each on 16 vCPUs (Intel Xeon).", "search for the lowest product with the learned potential PET-MAD and D3(BJ) (135 atoms): 427 s on 16 vCPUs (Intel Xeon).", "rev-vdW-DF2 single point of a molecule in our DFT code, with a search for lower electronic states (15 atoms): 22 s on 8 vCPUs (AMD EPYC).", "RPBE single point of a molecule in our DFT code, with a search for lower electronic states (15 atoms): 12 s on 8 vCPUs (AMD EPYC).", "HSE06-D3(BJ) single point of a molecule in our DFT code, with a search for lower electronic states (15 atoms): 31 s on 8 vCPUs (AMD EPYC).", "rev-vdW-DF2 single point in our DFT code, with a search for lower electronic states, 3 runs (120 to 135 atoms): 274 to 928 s each on 16 vCPUs (AMD EPYC, Intel Xeon).", "RPBE single point in our DFT code, with a search for lower electronic states, 3 runs (120 to 135 atoms): 223 to 892 s each on 16 vCPUs (AMD EPYC, Intel Xeon).", "HSE06-D3(BJ) single point in our DFT code, with a search for lower electronic states, 3 runs (120 to 135 atoms): 36 to 62 s each on one H100.", "r²SCAN+rVV10 force constants by finite differences in our DFT code, 3 runs (120 to 135 atoms): 1,024 to 7,953 s each on 16 vCPUs (AMD EPYC, Intel Xeon).", "r²SCAN+rVV10 force constants by finite differences in our DFT code (15 atoms): 327 s on 8 vCPUs (Intel Xeon)."]}